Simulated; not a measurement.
{"formula": "Sn3N4", "space_group": "Fd-3m", "property": "point defect", "of": {"defect": "Sb on Sn's site", "site": ["Sn", "16d", 0.5, 0.5, 0.5]}, "method": {"name": "HSE06 supercell at one k-point, with the atoms held where r²SCAN left them after a search in PBEsol, and corrected for its size", "program": "VASP 6.6.1, with our DFT code for the band gap and the permittivities, and pydefect 0.10.1 for the correction"}, "notes": ["Only the nearest neighbours are listed, so longer bonds may be left out.", "A shallow level's depth isn't the hybrid's own, since the model takes its mass and permittivity from the study in r²SCAN."], "caution": "Some of these results are doubtful; see the notes after them.", "values": {"host_band_gap_eV": 1.64, "stable_charges": [1, 0], "transition_levels": [{"charges": "+1/0", "above_valence_band_eV": 1.64, "below_conduction_band_eV": 0.0, "kind": "shallow donor"}]}, "structure": {"origin_choice": 2, "cell": {"a": 9.037}, "sites": [["Sn", "8a", 0.125, 0.125, 0.125], ["Sn", "16d", 0.5, 0.5, 0.5], ["N", "32e", 0.259, 0.259, 0.259]], "relaxed_in": "r²SCAN", "starting_structure": "a calculated one from the Materials Project"}, "ground_state": {"method": "r²SCAN", "program": "our DFT code", "energy_above_hull_meV_per_atom": 89, "magnetic_order": "none"}, "notes_on_the_results": {"notes": ["Charges from +1 to −1 were calculated, in a supercell of 84 atoms whose images lie 11.1 Å apart. There, at one mean-value k-point, away from Γ, VASP relaxed ten defect structures with PBEsol, and then, with r²SCAN, the best at each charge that the defect held. A relaxation stops, often at its first step in the second functional, once it is predicted to gain under 4 meV more in the first or 8 meV in the second, and that gain is counted. One that runs out of steps may have up to 50 meV left. The size correction (after Kumagai and Oba) uses a static permittivity of 15.4. Of two sites it is on the one that is lowest at a charge of +1, by 0.50 eV in PBEsol. Its other charges were started only there, and on another site its levels may differ.", "VASP then ran HSE06 on two of the defect's structures and on the perfect cell, with the atoms held. Those are the states that were stable in r²SCAN or might become so, and the hybrid hasn't tested any other charge. The valence-band top is the perfect cell's highest level, moved by r²SCAN's step from its k-point to the true top, and the gap of 1.6 eV is HSE06's by our DFT code. These values leave out spin–orbit coupling, which hardly changes the ground state's gap.", "As the Fermi level rises through the gap, the defect's charge goes from +1 to 0. (+1/0) is shallow: no deeper state of its electron was found, and a hydrogen-like model with a calculated band mass of 0.13 free-electron masses binds it by under 0.01 eV. No negative state was found to be stable in the gap.", "Counting from the valence-band top, the study from r²SCAN's energies, in the same gap, has (+1/0) shallow, under 0.01 eV from the conduction-band bottom by a hydrogen-like model.", "At a charge of +1, it has 6 N at 2.13 Å, where Sn had 6 N at 2.18 Å.", "In HSE06 some of the charge is in a band at a charge of 0, so that state is left out.", "At a charge of −1 the extra electrons spread widely from each of the search's usual starting structures that settled in PBEsol, whose conduction band lies too low. So three distorted starting structures were relaxed again at a k-point where that band lies 0.99 eV higher. None gave a settled structure with those electrons localised in the gap. A DX centre isn't ruled out.", "These further numbers aren't settled. A state at a charge of 0 isn't counted, since some of the charge is in a band. If it is counted, then by HSE06's own states, at +1 and 0, (+1/0) lies 0.92 eV inside the conduction band. The energy of so spread an electron depends on the cell. At its one k-point, the perfect crystal's lowest empty level lies 1.26 eV above the conduction-band bottom, and the electron gains up to 0.12 eV by exchange with itself.", "The remaining notes are on the crystal's structure and ground state.", "At its size, the gap in r²SCAN is typically 20 to 40% too narrow, by our tests, and can be under half the real one."], "on_the_method": {"known_error": "Twenty donors' levels were 0.13 eV from measured ones on average, but the eight deeper than 0.1 eV were 0.3 off and the worst 1.2."}}, "run_times": {"this_property": ["Our DFT code, HSE06 single point with band energies (14 atoms, 5×5×5 k-mesh, bands at 1 k-point): 50 s on 16 vCPUs (AMD EPYC).", "Our DFT code, r²SCAN single point with band energies (14 atoms, 5×5×5 k-mesh, bands at 4 k-points): 6 s on 4 vCPUs (AMD EPYC).", "Our DFT code, r²SCAN DFPT Γ-point phonons, permittivity and Born charges with their ground state (14 atoms, 5×5×5 k-mesh, 7×7×7 k-mesh for the density and further k-points of its own for the field's response): 85 s on 4 vCPUs (AMD EPYC 9R45).", "pydefect, finite-size charge corrections, 11 runs: 2 to 3 s each on 4 vCPUs, summing to 26 s.", "Its runs, timed or not, include those on the perfect crystal, and the semilocal search for the defect's structures."]}}